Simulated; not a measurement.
{"formula": "VMoO5", "space_group": "Cm", "property": "piezoelectric response", "method": {"name": "r²SCAN+U (U = 1 eV on V and 2.7 eV on Mo), from the Berry phases and stresses of strained cells, the Born charges and the vibrations at Γ, at 0 K, with those charges from Berry phases, and with the electronic permittivity in HSE06, in its magnetic order and averaged over that order's domains", "program": "dft", "known_error": "In our tests of r²SCAN on three crystals like wurtzite, d₃₃ was 2 to 20% from the measured one, and a soft crystal's coefficients, or those whose electrons' and atoms' parts largely cancel, can be much further off; none of those tests was on a magnet."}, "notes": ["Perturbation theory here doesn't take r²SCAN with spin, so the electronic permittivity, on which k² and g rest in part, is HSE06's. In our tests HSE06's electronic permittivity was 5% below the measured one in MnO, and 7 to 25% below PBEsol+U's in four oxides.", "The coefficients are the independent ones of one structural domain, in Voigt's notation, with x along a and y in the plane of a and b. e is for a held strain, and d for a free crystal. Both change sign in the inverted crystal.", "The remaining notes are on the crystal's structure and ground state.", "r²SCAN+U can choose the wrong magnetic order, or give one to a crystal that really has none.", "A U can give moments to a compound with one d electron that really has none, as it does the metal SrVO₃, and VO₂, whose ions really pair."], "caution": "The crystal's structure or ground state is in some doubt; see the notes after the results.", "values": {"largest_longitudinal_e_C_per_m2": 2.33, "largest_longitudinal_d_pC_per_N": 11.9, "largest_shear_d_pC_per_N": 26.0, "size_of_hydrostatic_d_pC_per_N": 10.2, "largest_longitudinal_g_mV_m_per_N": 63.7, "largest_thickness_coupling_k2_percent": 13.1, "largest_shear_thickness_coupling_k2_percent": 7.4, "largest_clamped_film_e31f_C_per_m2": 1.2, "largest_harvesting_figure_GPa": 8.7, "e_C_per_m2": {"e11": 1.18, "e12": 0.67, "e13": 1.23, "e15": -0.92, "e24": 0.08, "e26": 1.44, "e31": -0.64, "e32": 0.27, "e33": -0.69, "e35": 0.47}, "d_pC_per_N": {"d11": 2.1, "d12": 1.4, "d13": 5.5, "d15": -13.2, "d24": -1.2, "d26": 26.0, "d31": -2.4, "d32": 1.7, "d33": -4.2, "d35": 4.5}, "elastic_constants_GPa": {"C11": 164, "C12": 76.5, "C13": 52.6, "C22": 335, "C23": 37.5, "C33": 112, "C44": 48.0, "C55": 51.2, "C66": 55.7, "C15": -33.5, "C25": 11.5, "C35": -33.9, "C46": 5.1}}, "structure": {"cell": {"a": 9.396, "b": 3.748, "c": 6.48, "beta": 131.94}, "sites": [["V", "2a", 0, 0, 0], ["Mo", "2a", 0.1272, 0, 0.675], ["O", "2a", 0.0494, 0, 0.3445], ["O", "2a", 0.2147, 0, 0.1134], ["O", "2a", 0.4149, 0, 0.9339], ["O", "2a", 0.6853, 0, 0.7521], ["O", "2a", 0.916, 0, 0.619]], "relaxed_in": "r²SCAN+U (U = 1 eV on V and 2.7 eV on Mo)", "starting_structure": "a calculated one from the Materials Project"}, "ground_state": {"method": "r²SCAN+U", "program": "dft", "energy_above_hull_meV_per_atom": 64, "magnetic_order": "antiferromagnetic"}, "notes_on_the_results": {"notes": ["The longitudinal e is largest in size along (x, y, z) = (−0.77, 0.00, 0.63), at −2.33 C/m². Of that, +0.04 comes from the electrons with the atoms held, and −2.37 from the atoms' shifts, to which the vibration at 174 cm⁻¹ (86% O and 11% Mo, by kinetic energy) gives −1.84.", "A plate's most nearly longitudinal thickness vibration has a coupling k² of up to 13.1%, with the plate's normal along c, which is (x, y, z) = (−0.67, 0.00, 0.74). Along it, the static permittivity with the cell held is 18.0, and the stiffness against stretching is 211 GPa. A shear thickness vibration's k² is up to 7.4%, with the normal along (x, y, z) = (−0.09, 0.96, 0.26). Its motion is along (x, y, z) = (1.00, 0.03, 0.01), with an e of 1.40 C/m² in size and a stiffness at zero field of 57.6 GPa. The static permittivity along that normal is 48.6.", "In a film that its substrate holds in the plane, the transverse coefficient e₃₁,f, which is the charge on its faces for a stretch in the plane, is up to 1.20 C/m² in size, with the film's normal along (x, y, z) = (0.67, 0.74, 0.08). With that normal, e₃₁,f is −1.20 C/m² for a stretch along (x, y, z) = (0.72, −0.67, 0.20), against +0.35 for one across that. Of the −1.20, −0.04 comes from the electrons with the atoms held, and −1.16 from the atoms' shifts, to which the vibration at 108 cm⁻¹ (54% Mo, 29% V and 17% O, by kinetic energy) gives −1.90. The harvesting figure e₃₁,f²/ε is up to 8.7 GPa, with the normal along (x, y, z) = (0.84, 0.00, 0.54), where e₃₁,f is 0.96 C/m² in size and the film's relative permittivity is 12.1.", "In size, the largest longitudinal d is 11.9 pC/N, along (x, y, z) = (−0.66, −0.66, 0.37). The largest voltage coefficient g of a plate with electrodes on its faces, which is d over the free crystal's permittivity, both along its normal, is 63.7 mV m/N, along (x, y, z) = (−0.50, 0.00, 0.87). The largest shear coefficient of any cut is 26.0 pC/N in size, with the field along b, and the shear in a plane that contains the field. The hydrostatic coefficient, which is the polarisation that an equal pressure on all sides gives, is 10.2 pC/N in size.", "For comparison, the crystal was relaxed again and calculated wholly in PBEsol, with a U of 4.38 eV on Mo and 2.4 eV on V. Its volume there is 0.6% smaller. Its gap on the k-mesh is then 1.16 eV. That gives a largest longitudinal e of 1.76 C/m² and d of 8.1 pC/N. That relaxation, and any run in PBEsol with phonons or Berry phases, count in this record's times, but not in its values.", "The remaining notes are on the crystal's structure and ground state.", "The crystal lies 64 meV per atom above another structure of this formula, one from our own calculations in space group P4/n.", "Another structure of this formula, one from the Materials Project in space group P4/n, lies 45 meV per atom below the crystal."]}, "run_times": {"this_property": ["r²SCAN+U finite-difference Γ-point phonons with their ground state (14 atoms, 144 k-points, spin-polarised): 36 min on 16 vCPUs (AMD EPYC).", "r²SCAN+U single point with Berry-phase polarisation, 56 runs (14 atoms, spin-polarised): from 67 s to 2.3 min (both of those: 280 k-points) on 16 vCPUs (AMD EPYC), summing to 98 min.", "HSE06 single point (14 atoms, 60 k-points, spin-polarised): 5.3 min on 16 vCPUs (AMD EPYC).", "HSE06 DFPT permittivity and Born charges with their ground state (14 atoms, 60 k-points, 96-point k-mesh for the field's response in a reduced basis, 192-point k-mesh for the sum of the electric susceptibility, 18-point k-mesh for the exact exchange in that response, spin-polarised): 52 min on 32 vCPUs (AMD EPYC).", "PBEsol+U single point, 4 runs (14 atoms, spin-polarised): from 10 s (40 k-points, light settings) to 16 s (60 k-points) on 4 vCPUs (AMD EPYC), summing to 51 s.", "PBEsol+U single point (14 atoms, 270 k-points, spin-polarised): 23 s on 16 vCPUs (AMD EPYC).", "PBEsol+U search for the lowest filling of the orbitals, 2 runs (14 atoms, 18 k-points, spin-polarised, light settings): 7 s each on 4 vCPUs (AMD EPYC).", "PBEsol+U relaxation (14 atoms, 60 k-points, spin-polarised, 8 steps): 17 s on 16 vCPUs (AMD EPYC).", "PBEsol+U single point with band energies, 2 runs (14 atoms, 270 k-points, spin-polarised): 22 s (bands at 30 k-points) and 35 s (bands at 203 k-points) on 16 vCPUs (AMD EPYC).", "PBEsol+U DFPT Γ-point phonons, permittivity and Born charges with their ground state (14 atoms, 144 k-points, 288-point k-mesh for the field's response in a reduced basis, 960-point k-mesh for the sum of the electric susceptibility, spin-polarised): 50 min on 16 vCPUs (AMD EPYC).", "PBEsol+U single point with Berry-phase polarisation, 13 runs (14 atoms, 245 k-points, spin-polarised): 53 s to 1.7 min each on 16 vCPUs (AMD EPYC), summing to 15 min.", "Together these used 82 vCPU-hours."]}}